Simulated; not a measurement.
{"formula": "BaCa2MgCu", "space_group": "P4/mmm", "property": "magnetic ground state among collinear orders", "method": {"name": "r²SCAN", "program": "dft", "known_error": "On metals with no moment on V to Ni or in an f shell in our tests, it told rightly whether a magnet has a net moment or is an antiferromagnet in 4 of 7, gave moments to 7 of 18 that have no magnetic order, and made weak magnets' moments several times too large. Its competing phases and elements may have used any of our builds. Put on one zero, their energies agreed within 0.13 meV per atom in nine of ten, but about one magnetic run in fifty ended in another state."}, "notes": ["The moments are spins alone, and a site's is that within a sphere whose radius is about 0.4 of its atom's shortest bond.", "r²SCAN can give a metal moments that are too large, or that the real one lacks, and can choose the wrong order."], "caution": "Some of these results are doubtful; see the notes after them.", "values": {"magnetic_order": "ferromagnetic", "kind_of_order_is_decided_in_this_method": false, "net_moment_μB_per_formula_unit": 0.55, "magnetisation_T": 0.037, "site_moments_μB": {"Ba": 0.14}, "spin_polarisation_at_fermi_level_percent": -28, "list_of_orders": [{"order": "parallel spins", "energy_meV_per_magnetic_atom": -32}, {"order": "no moments", "energy_meV_per_magnetic_atom": 0}]}, "structure": {"cell": {"a": 5.678, "c": 5.324}, "sites": [["Ba", "1a", 0, 0, 0], ["Ca", "2e", 0, 0.5, 0.5], ["Mg", "1c", 0.5, 0.5, 0], ["Cu", "1d", 0.5, 0.5, 0.5]], "relaxed_in": "r²SCAN", "starting_structure": "a calculated one from the Alexandria database"}, "ground_state": {"method": "r²SCAN", "program": "dft", "energy_above_hull_meV_per_atom": 93}, "notes_on_the_results": {"notes": ["By their coarse meshes of k-points, the list's energies can be several meV off.", "The polarisation is averaged over about 0.1 eV, and is negative since it favours the minority spin.", "The magnetic order is undecided, since the lowest states are too close to rank with confidence. One of them has no moments, and the values are for another.", "This is the lowest state found from seven collinear starts. The list's distances and energies, per Ba, are from rougher runs with fewer k-points, on the structure relaxed from parallel spins. With the full k-points, and relaxed only where that promised a gain, the best other state lies 2.3 meV per Ba higher. Most of the moment lies outside the spheres of the atoms that count as magnetic, so these energies aren't couplings between those atoms' spins. The list leaves out further states, from −5.9 up."]}}